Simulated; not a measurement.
{"formula": "ScZr3Co2", "space_group": "Pmc2_1", "property": "Bader charges", "method": {"name": "r²SCAN, with Bader's analysis of the density", "program": "our DFT code", "known_error": "In our tests on over 100 crystals, our DFT code's and VASP's mean charges of an element differed by 0.01 e in the median, and by about 0.3 e at most, in perchlorates, where our DFT code's match a calculation with all the electrons."}, "notes": ["Sites are numbered by element in the order of the structure's list, and are given only where an element's atoms differ by 0.05 e or more.", "A Bader charge is not an oxidation state: in a salt it's usually smaller, and in an alloy it also counts how the atoms share the space.", "Our own script averages the atoms' charges, and gives any maximum of the density on a bond between two like atoms of a non-metal or metalloid to those atoms.", "Electrons between the atoms, as in an electride, count as an atom's unless the density has a maximum there.", "The remaining notes are on the crystal's structure and ground state.", "r²SCAN puts the magnetic metals Cr, Fe and Co too low in energy beside many of their compounds, so one that has been made can seem unstable, most of all where that element is among its competing phases.", "r²SCAN can give a metal moments that are too large, or that the real one lacks, and can choose the wrong order."], "structure": {"cell": {"a": 3.243, "b": 8.767, "c": 8.045}, "sites": [["Sc", "2a", 0, 0.075, 0], ["Zr", "2a", 0, 0.2811, 0.3509], ["Zr", "2b", 0.5, 0.2061, 0.6677], ["Zr", "2b", 0.5, 0.4427, 0.0217], ["Co", "2a", 0, 0.4275, 0.748], ["Co", "2b", 0.5, 0.065, 0.2754]], "relaxed_in": "r²SCAN", "starting_structure": "a calculated one from the Alexandria database"}, "values": {"mean_charges_e": {"Sc": 1.41, "Zr": 0.82, "Co": -1.94}, "charges_of_unlike_sites_e": {"Zr1": 0.73, "Zr2": 0.72, "Zr3": 1.03, "Co1": -1.91, "Co2": -1.98}, "mean_basin_volumes_Å3": {"Sc": 12.4, "Zr": 18.6, "Co": 23.1}}, "ground_state": {"method": "r²SCAN", "program": "our DFT code", "energy_above_hull_meV_per_atom": 106, "magnetic_order": "antiferromagnetic"}, "run_times": {"this_property": ["Our DFT code, r²SCAN single point with Bader charges (12 atoms, 384 k-points, spin-polarised): 3.3 min on 16 vCPUs (AMD EPYC)."]}}